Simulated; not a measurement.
{"film": "amorphous In–Ga–Zn oxide (In:Ga:Zn = 2:2:1)", "defect": "a proton", "series": "Protons in whole cells of amorphous In–Ga–Zn oxides, from film to film", "method": "Plane-wave PAW DFT in our DFT code, at the one k-point (¼, ¼, ¼) and at the film's own fixed lattice. r²SCAN found the structures, with the middle of a smooth cutoff at 330 eV in the searches and then at 540 eV. HSE06, DD-PBE0 and HISS are single points at those structures, at 510 eV. DD-PBE0 has 1/ε∞ = 0.278 of exact exchange, by the film's calculated ε∞, and HISS is a double range-separated hybrid. An even number of electrons was relaxed without spin, and then tested for a lower magnetic state in r²SCAN, but not in the hybrids. \"HSE06, relaxed\" has each structure converged again in HSE06. The search alone was at the k-point (½, ½, ½). A site is named by the metals about its O in the perfect film. The proton was relaxed from three starts on every O, and from more on the lower ones, with no anneal of the film. The hydride was relaxed in holes throughout the cell, and again about the lowest. A minimum or a hop wasn't kept if its atoms that move over 0.5 Å are 20 or more, and form a chain across the cell, and so join their own images. A glass can relax for good when it's disturbed. So at low or limiting minima the defect was undone and the film relaxed, and any gain of over 0.05 eV was added back there, and at each minimum that is nearer to that film than to the first. That test can miss a gain, so a low site may still owe some of its depth to one. It can also find a gain that a form hadn't taken, which puts that form too high. At −1, H was also searched throughout the cell as a hydroxyl beside two electrons that metals trap, mostly by drawing two metals together as the O between them made way. That search was at (¼, ¼, ¼), and passed over any form whose undoing left the glass itself lower. Each such form has its own correction for images. It had no hops, so how fast it arises is unknown. Hops between those minima were then tried in rounds, the likeliest to carry the flow first, by nudged elastic bands or from guessed saddles, and each saddle was converged and relaxed down both sides. It gets the lesser of their gains, and lies no lower than either. A converged elastic band also joins its own ends, at its top, and a low one that failed to was run longer, with twice the images. A band can step over a narrow saddle or a gain, or pass through a minimum or a hop that spans the cell, and so may join its ends too low. The search paired only minima whose O lie within 3.5 Å in the perfect film, and tried at most two hops between two O. But the film can shift two O together, so a last stage also allowed pairs whose O lie further apart, and any hop that was guessed to be low. It tried those that were likely to lower the way across, in up to six rounds. The long-range barrier is the top of the lowest way that was found from a site to its own periodic image, over the cell's lowest site, without the zero-point energy. The diffusivity D is that of one defect in equilibrium on the whole periodic network, as the mean of three axes. The search aims at the lowest way in any direction, so D is often that of one channel, which repeats from cell to cell. Rates are from harmonic transition-state theory with quantum modes and no thermal expansion, times Skodje and Truhlar's tunnelling factor for a parabolic barrier. A prefactor is one saddle's rate divided by exp(−barrier/kT), so it includes the zero-point energy, which the barrier leaves out. Every method's rate has r²SCAN's prefactor, in which any other mode within 15 cm⁻¹ of zero counts as 15. The modes are the whole cell's, at the search's settings. A site's share of the time includes its vibrations' free energy, and a rate from the lowest site counts only for that site's share. Only the sites and saddles that matter most were converged at 540 eV, and have their own hybrids and modes. The rest keep the search's energies, moved as those moved on average, though a hybrid can reorder them by a few tenths of an eV. A linear fit of ours, of the hybrids' energies to interatomic distances, then picked any further minima of charge +1 that a hybrid might put under the lowest, and up to three of those were converged too. One was passed over if it lay in another relaxed film, or if its own or a neighbour's undoing showed a gain in r²SCAN, or by that fit one of over half its depth in a hybrid. No value is the fit's. It also picked saddles to converge, where their assumed heights made a hybrid's way across seem too low or too high. A step's free energy is never taken as lower than that of either end. Where unconverged minima more than halved D in that way, the weightiest were converged too. A missed hop would make D too low, and a missed deeper site too high. A real film also has rarer and deeper sites than one cell, and other defects that trap, so fewer defects should move more slowly there. A formation energy has the Fermi level at the same method's conduction edge, with the atoms at rest, counts O from ½O₂ and H from ½H₂, and has Kumagai and Oba's correction for a charge's images, as the mean over the cell's converged structures at that charge. The level is the Fermi level at which the lowest forms that were found at the two charges tie, wherever they lie in the cell. It's counted from that edge, so one in the gap is negative. D at the edge is for the Fermi level at the conduction edge, if the proton freely becomes the cell's lowest hydride or, where that was searched, its lowest hydroxyl beside two trapped electrons, which are assumed not to move. It counts H's own three modes in each. A hydride can in fact hop, which may raise it by several decades where the (+1/−1) level is in the gap, while a lower form at −1 would lower it. In, Ga and Zn count as bonded to O within 2.65, 2.35 and 2.5 Å, and to H within 2.45, 2.2 and 2.25. A bond to O is broken or made if it passes that by 0.15 Å on both sides.", "film's_making": "The film is modelled by 8 cubic, periodic and stoichiometric cells of 168 atoms, with no surface and no hydrogen of their own. A learned potential cooled each from a melt, at 10 K/ps from 1,900 to 700 K, at no pressure. r²SCAN relaxed the cells to zero pressure, though a cube keeps a shear stress of about 1 GPa, and aged them: it put a vacancy (neutral, and +2) or a proton at each O, or a hydride beside each metal atom, relaxed, undid that and relaxed again, and kept any form that was over 0.04 eV lower with no O–O or metal–metal bond. A wider search can still find lower ones. A sputtered or ALD film isn't made so, and its structure may differ.", "known_errors": "In six cells of different compositions, r²SCAN's search went on with more starts at every O and about 70% more hops, but within its limits on which minima it pairs. That moved the barrier by at most 0.04 eV (3%), and D at 300 °C by at most 0.4 of a decade. An anneal by a learned potential, of 32 ps at up to 900 K, then led to a deeper site in two, by 0.12 and 0.18 eV (9 and 15% of the barrier, and about a decade in D), or in all six, by up to 0.5, if changes that span the cell count. In 14 cells the lowest site and the two weightiest saddles were converged again in a cell eight times as large, in r²SCAN at the lower cutoff and with no new search. The heights of 27 saddles moved by 0.12 eV (root mean square; 9% of the mean barrier), and by up to 0.3, while 1 didn't converge. None of those cells was of lowered density. Some of a site's depth in a hybrid may be a gain of the film's that r²SCAN lacks. The remaining tests were of single hops in such films. At the full cutoff and with opposite finite differences, 12 hops' r²SCAN prefactors moved by 0.08 of a decade (root mean square; 20%), but the harmonic approximation itself wasn't tested. At the same structures, 31 r²SCAN barriers differed in VASP by 0.05 eV (root mean square; 6%). Against the RPA at the same structures, 36 barriers of defects with H were on average 12% lower in r²SCAN, and 7 to 8% in HSE06 and DD-PBE0, while HISS's scattered by 12%. For 24 of bare vacancies, the root mean square difference was 5% in HSE06 and DD-PBE0, 10% in r²SCAN and 14% in HISS.", "lab_check": "For H⁺ in crystalline In₂O₃, HSE06's diffusivity at 450 °C was 6 times the measured one, within our bar of 30 times, but its activation energy was 44% (0.21 eV) too high, which misses our bar of 25%. In amorphous InGaZnO₄, HSE06's diffusivity (a geometric mean of eight cells) was off from four measured ones by a factor of 12 (from the logarithms' root mean square), within the bar of 30, being about 12 times too low at 100 °C and 19 times too high at 400. Its activation energy was 54% (0.44 eV) over the slope through those four, which misses the bar of 25%, and the other methods' were 46 to 68% over. The search was widened after the first comparison, in which HSE06 had a factor of 14 and 61%. The four are from one study, by way of a later paper's figure, of films rich in H whose ratio we took to be 1:1:1, and don't lie on one line: deuterium's slope up to 200 °C is 0.89 eV, and H's from 300 °C is 1.29. In crystalline ZnO, where we set no bar as measured slopes disagree, HSE06's diffusivity at 300 °C was about 85 times two measured ones, which traps may lower. Models of films' anneals and transistors' drift that were built on like calculations have missed their tests against measurements.", "cell": {"name": "cell 4", "atoms": "In28 Ga28 Zn14 O98", "side_Å": 13.07, "film's_density_g/cm³": 5.88, "defects_per_cm³": "4e+20"}, "search": "438 relaxations and 360 tried hops gave 321 minima and 316 saddles that were kept. Of those, 6 sites and 13 tops were converged at 540 eV and kept, which in r²SCAN at 300 °C have 97% of the defect's time and 94% of the resistance. The main ones are given.", "lowest_sites": [{"site": "O 78 (InGaZn)", "hydrogen": [{"nearest_O_Å": 0.976, "next_O_Å": 1.85, "between_those_O_Å": 2.78, "nearest_O's_metals": "Zn at 1.99 Å (5 O), In at 2.07 Å (6 O)", "Bader_charge_e": 0.6}], "film's_change": {"furthest_move": "Ga by 1.13 Å", "move_over_0.5_Å": "1 Ga and 1 O", "bonds_broken": "1 Ga–O", "bonds_made": "2 Ga–O"}, "over_the_lowest_eV": {"r²SCAN": 0.0, "HSE06": 0.0, "DD-PBE0": 0.05, "HISS": 0.3, "HSE06, relaxed": 0.0}, "share_of_the_defect's_time_in_r²SCAN": {"100 °C": "99%", "400 °C": "84%"}}, {"site": "O 111 (InGaZn2)", "hydrogen": [{"nearest_O_Å": 0.975, "next_O_Å": 2.12, "between_those_O_Å": 3.03, "nearest_O's_metals": "Ga at 1.90 Å (4 O), Zn at 2.11 Å (4 O), In at 2.49 Å (6 O)", "Bader_charge_e": 0.61}], "film's_change": {"furthest_move": "Zn by 2.40 Å", "move_over_0.5_Å": "3 Zn, 6 O and 1 In", "bonds_broken": "1 In–O, 1 Ga–O and 6 Zn–O", "bonds_made": "1 In–O and 6 Zn–O"}, "over_the_lowest_eV": {"r²SCAN": 0.08, "HSE06": 0.0, "DD-PBE0": 0.0, "HISS": 0.0, "HSE06, relaxed": 0.01}, "share_of_the_defect's_time_in_r²SCAN": {"100 °C": "1%", "400 °C": "2%"}}], "lowest_way_across_in_r²SCAN": {"steps": 18, "sites": "O 88 (InGa2), O 140 (Ga3), O 117 (In2Ga), O 71 (In2Zn), O 113 (InGaZn), O 104 (In2Zn), O 151 (GaZn3), O 102 (In2Ga), O 111 (InGaZn2), O 88 (InGa2)"}, "limiting_steps": [{"step": "the film rearranges about the defect", "top": "a saddle", "sites": ["GaZn3"], "H_moves_Å": 1.12, "film's_change": {"furthest_move": "Zn by 1.53 Å", "move_over_0.5_Å": "1 Zn and 1 O", "bonds_broken": "2 Zn–O", "bonds_made": "1 Zn–O"}, "hydrogen": [{"nearest_O_Å": 0.974, "next_O_Å": 2.24, "between_those_O_Å": 3.03, "nearest_O's_metals": "Ga at 1.89 Å (4 O), Zn at 2.06 Å (5 O), Zn at 2.11 Å (4 O)", "Bader_charge_e": 0.62}], "atoms_within_3.5_Å_of_the_moving_H_xyz": "H 0.00 0.00 0.00; O -0.81 0.04 -0.54; O 1.02 -1.46 1.36; O 1.78 1.45 -0.28; Zn 2.10 0.13 1.13; Ga -0.45 0.06 -2.40; Zn -1.93 1.52 0.35; Zn -1.72 -1.86 -0.37; O -0.80 1.53 2.04; O 1.52 -2.45 -1.33; O -1.86 -1.95 1.77; Ga 1.00 -3.09 0.41; O 1.19 0.40 -3.13", "imaginary_wavenumber_cm⁻¹": 73, "over_the_lowest_site_eV": {"r²SCAN": 1.24, "HSE06": 1.21, "DD-PBE0": 1.24, "HISS": 1.4, "HSE06, relaxed": 1.2}, "prefactor_from_r²SCAN's_lowest_site_THz": {"100 °C": 3.5, "200 °C": 3.8, "300 °C": 4.0, "400 °C": 4.2}, "share_of_the_network's_resistance_in_r²SCAN": {"100 °C": "37%", "400 °C": "21%"}}, {"step": "the proton turns on its O", "top": "a saddle", "sites": ["GaZn3"], "H_moves_Å": 2.44, "film's_change": {"furthest_move": "O by 0.58 Å", "move_over_0.5_Å": "1 O"}, "hydrogen": [{"nearest_O_Å": 0.969, "next_O_Å": 2.44, "between_those_O_Å": 3.4, "nearest_O's_metals": "Ga at 1.82 Å (4 O), Zn at 2.00 Å (5 O)", "Bader_charge_e": 0.62}], "atoms_within_3.5_Å_of_the_moving_H_xyz": "H 0.00 0.00 0.00; O 0.22 0.71 -0.62; O -0.85 -1.50 1.74; Ga 0.46 0.46 -2.41; Zn 0.57 2.50 0.20; O 2.06 -1.01 1.30; O -2.41 -0.83 -0.76; Zn -1.13 -2.00 -1.41; O 0.34 2.02 2.03; O 0.29 -3.11 -0.57; Zn 2.95 0.66 1.01; O -0.12 -1.20 -3.01; Ga 2.00 -2.59 0.29; In -2.86 -1.00 1.49; O 2.63 2.15 -0.32; In 0.72 -1.36 3.06", "imaginary_wavenumber_cm⁻¹": 218, "over_the_lowest_site_eV": {"r²SCAN": 1.21, "HSE06": 1.21, "DD-PBE0": 1.25, "HISS": 1.41, "HSE06, relaxed": 1.22}, "prefactor_from_r²SCAN's_lowest_site_THz": {"100 °C": 2.4, "200 °C": 2.5, "300 °C": 2.6, "400 °C": 2.7}, "share_of_the_network's_resistance_in_r²SCAN": {"100 °C": "23%", "400 °C": "21%"}}, {"step": "the film rearranges about the defect", "top": "a saddle", "sites": ["GaZn3"], "H_moves_Å": 0.57, "film's_change": {"furthest_move": "Zn by 1.15 Å", "move_over_0.5_Å": "2 Zn and 1 O", "bonds_broken": "1 In–O and 2 Zn–O", "bonds_made": "3 Zn–O"}, "hydrogen": [{"nearest_O_Å": 0.997, "next_O_Å": 1.77, "between_those_O_Å": 2.73, "nearest_O's_metals": "Ga at 1.88 Å (4 O), Zn at 2.03 Å (5 O), Zn at 2.15 Å (4 O)", "Bader_charge_e": 0.63}], "atoms_within_3.5_Å_of_the_moving_H_xyz": "H 0.00 0.00 0.00; O -0.85 -0.40 -0.34; O 1.57 0.82 -0.02; Ga -0.62 -0.49 -2.20; Zn 1.93 -0.51 1.39; Zn -2.35 0.64 0.55; O -0.98 0.89 2.26; O 0.96 -2.14 1.68; Zn -1.70 -2.35 -0.01; O 1.04 -0.18 -2.90; In 2.63 0.79 -1.89; O -1.58 0.88 -2.81; O -1.77 2.82 -0.42; In 1.69 2.99 -0.02", "imaginary_wavenumber_cm⁻¹": 61, "over_the_lowest_site_eV": {"r²SCAN": 1.23, "HSE06": 1.18, "DD-PBE0": 1.22, "HISS": 1.37, "HSE06, relaxed": 1.19}, "prefactor_from_r²SCAN's_lowest_site_THz": {"100 °C": 4.0, "200 °C": 4.2, "300 °C": 4.2, "400 °C": 4.2}, "share_of_the_network's_resistance_in_r²SCAN": {"100 °C": "22%", "400 °C": "17%"}}, {"step": "the proton moves to another O", "top": "a saddle", "sites": ["InGaZn2", "InGa2"], "H_moves_Å": 1.97, "film's_change": {"furthest_move": "Zn by 0.53 Å", "move_over_0.5_Å": "1 Zn", "bonds_broken": "1 Zn–O", "bonds_made": "1 In–O and 1 Ga–O"}, "hydrogen": [{"nearest_O_Å": 1.223, "next_O_Å": 1.3, "between_those_O_Å": 2.52, "nearest_O's_metals": "Ga at 1.94 Å (5 O), Ga at 2.10 Å (4 O), In at 2.23 Å (6 O)", "Bader_charge_e": 0.61}], "atoms_within_3.5_Å_of_the_moving_H_xyz": "H 0.00 0.00 0.00; O -0.22 -0.59 -1.05; O 0.17 0.55 1.16; Ga -1.55 0.12 1.68; Ga -0.77 -2.39 -0.59; O -1.86 -1.51 0.97; O 2.59 0.34 -0.41; In 1.49 0.27 -2.21; Zn 1.76 -0.02 2.16; Ga -1.54 -0.18 -2.63; O -2.14 1.38 -1.94; O 0.22 -3.12 0.84; O -2.76 1.38 1.02", "imaginary_wavenumber_cm⁻¹": 1129, "over_the_lowest_site_eV": {"r²SCAN": 1.33, "HSE06": 1.27, "DD-PBE0": 1.32, "HISS": 1.54, "HSE06, relaxed": 1.27}, "prefactor_from_r²SCAN's_lowest_site_THz": {"100 °C": 170.0, "200 °C": 63.0, "300 °C": 35.0, "400 °C": 24.0}, "share_of_the_network's_resistance_in_r²SCAN": {"100 °C": "11%", "400 °C": "14%"}, "sets_the_barrier_in": ["r²SCAN", "HSE06", "HSE06, relaxed"]}, {"step": "the proton moves to another O", "top": "a saddle", "sites": ["InGaZn", "In2Ga2"], "H_moves_Å": 1.71, "film's_change": {"furthest_move": "O by 0.45 Å", "bonds_broken": "1 Ga–O"}, "hydrogen": [{"nearest_O_Å": 1.141, "next_O_Å": 1.32, "between_those_O_Å": 2.46, "nearest_O's_metals": "Ga at 1.87 Å (4 O), In at 2.18 Å (5 O), In at 2.61 Å (6 O)", "Bader_charge_e": 0.59}], "atoms_within_3.5_Å_of_the_moving_H_xyz": "H 0.00 0.00 0.00; O 0.99 -0.40 0.41; O -1.06 0.58 -0.54; Ga 0.00 -1.55 1.51; In 0.74 1.83 -0.92; Ga -1.94 -0.94 -1.04; O -1.57 -1.86 0.58; O 1.22 0.27 -2.23; In 2.01 -1.32 -1.27; O 0.31 2.90 0.89; O 0.64 -2.85 -1.02; O 0.60 -0.58 3.01; Zn -3.09 1.16 0.32; O -2.31 1.41 2.10", "imaginary_wavenumber_cm⁻¹": 447, "over_the_lowest_site_eV": {"r²SCAN": 1.46, "HSE06": 1.27, "DD-PBE0": 1.28, "HISS": 1.3, "HSE06, relaxed": 1.27}, "prefactor_from_r²SCAN's_lowest_site_THz": {"100 °C": 0.54, "200 °C": 0.41, "300 °C": 0.33, "400 °C": 0.28}, "share_of_the_network's_resistance_in_r²SCAN": {"100 °C": "0%", "400 °C": "0%"}, "sets_the_barrier_in": ["DD-PBE0", "HISS"]}], "long-range_barrier_eV": {"r²SCAN": 1.33, "HSE06": 1.27, "DD-PBE0": 1.28, "HISS": 1.3, "HSE06, relaxed": 1.27}, "its_range_across_methods": {"eV": 0.06, "percent_of_their_mean": 5}, "that_barrier_plus_the_lowest_site's_formation_energy_eV": {"r²SCAN": 0.18, "HSE06": 0.42, "DD-PBE0": 0.82, "HISS": 0.69, "HSE06, relaxed": 0.46}, "level_(+1/−1)_between_the_lowest_forms,_with_H⁻_alone_at_−1,_from_the_conduction_edge_eV": {"r²SCAN": 0.81, "HSE06": 0.62, "DD-PBE0": 0.22, "HISS": 0.33, "HSE06, relaxed": 0.57}, "that_level_with_the_lower_of_H⁻_and_a_hydroxyl_beside_two_trapped_electrons_eV": {"r²SCAN": 0.26, "HSE06": 0.06, "DD-PBE0": -0.33, "HISS": -0.15, "HSE06, relaxed": 0.02}, "methods_agree_on_that_one's_sign": false, "diffusivity": {"100 °C": {"log10_of_D_in_cm²/s": {"r²SCAN": -18.9, "HSE06": -18.6, "DD-PBE0": -18.4, "HISS": -19.5, "HSE06, relaxed": -18.6}, "range_in_decades": 1.1, "log10_of_D_at_the_edge": {"r²SCAN": -18.9, "HSE06": -18.6, "DD-PBE0": -26.7, "HISS": -23.6, "HSE06, relaxed": -18.7}, "proton's_over_deuteron's_in_r²SCAN": 1.9}, "200 °C": {"log10_of_D_in_cm²/s": {"r²SCAN": -15.4, "HSE06": -15.1, "DD-PBE0": -15.0, "HISS": -15.8, "HSE06, relaxed": -15.1}, "range_in_decades": 0.8, "log10_of_D_at_the_edge": {"r²SCAN": -15.4, "HSE06": -15.1, "DD-PBE0": -21.4, "HISS": -19.1, "HSE06, relaxed": -15.3}, "proton's_over_deuteron's_in_r²SCAN": 1.7}, "300 °C": {"log10_of_D_in_cm²/s": {"DD-PBE0": -12.8, "HISS": -13.3}, "range_in_decades": 0.6, "proton's_over_deuteron's_in_r²SCAN": 1.6}, "400 °C": {"log10_of_D_in_cm²/s": {"r²SCAN": -11.6, "HSE06": -11.3, "DD-PBE0": -11.2, "HISS": -11.6, "HSE06, relaxed": -11.3}, "range_in_decades": 0.4, "log10_of_D_at_the_edge": {"r²SCAN": -11.6, "HSE06": -11.4, "DD-PBE0": -15.4, "HISS": -13.8, "HSE06, relaxed": -11.5}, "proton's_over_deuteron's_in_r²SCAN": 1.6}}, "Arrhenius_fit_of_D": {"activation_energy_eV": {"r²SCAN": 1.21, "HSE06": 1.2, "DD-PBE0": 1.2, "HISS": 1.32, "HSE06, relaxed": 1.2}, "log10_of_D0_in_cm²/s": {"r²SCAN": -2.5, "HSE06": -2.3, "DD-PBE0": -2.3, "HISS": -1.7, "HSE06, relaxed": -2.3}}, "notes": ["In the search, the defect was undone at 64 minima of charge +1, and the film gained under 0.05 eV at each.", "At 1 of these sites and saddles the modes failed, or didn't suit a minimum or a saddle, so the others' stand in.", "Of the minima that held D down, 1 was converged and kept."], "run_times": ["rough r²SCAN relaxations of a search, in our DFT code (168 atoms): 38 s on 4 vCPUs (AMD EPYC).", "rough r²SCAN searches for saddles, from guesses or nudged elastic bands, with their descents, in our DFT code, 113 runs (169 atoms): 36 to 161 s each on one H200.", "rough r²SCAN searches for saddles, from guesses or nudged elastic bands, with their descents, in our DFT code, 7 runs (169 atoms): 43 to 69 s each on one H100.", "rough r²SCAN relaxations of a search, in our DFT code, 53 runs (168 atoms): 7 to 22 s each on one H200.", "rough r²SCAN relaxations of a search, in our DFT code, 5 runs (168 atoms): 11 to 14 s each on one H100.", "rough r²SCAN relaxations of a search, in our DFT code, 11 runs (168 atoms): 32 to 46 s each on 8 vCPUs (AMD EPYC).", "rough r²SCAN nudged elastic bands with twice the images, and their saddles and descents, in our DFT code (169 atoms): 42 s on one H200.", "r²SCAN relaxation and single point, in our DFT code, 5 runs (169 atoms): 12 to 15 s each on one H200.", "single points in HSE06, DD-PBE0, HISS, with the search for lower states, in our DFT code, 14 runs (169 atoms): 39 to 69 s each on one H200.", "HSE06 relaxation and single point, in our DFT code, 4 runs (169 atoms): 22 to 31 s each on one H200.", "the whole cell's rough r²SCAN force constants, by finite differences, in our DFT code, 13 runs (169 atoms): 121 to 203 s each on one H200.", "HSE06 relaxation and single point, in our DFT code, 2 runs (169 atoms): 25 to 27 s each on one H100.", "r²SCAN saddle search and single point, in our DFT code, 9 runs (169 atoms): 13 to 26 s each on one H200.", "HSE06 saddle search and single point, in our DFT code, 5 runs (169 atoms): 28 to 39 s each on one H100.", "the whole cell's rough r²SCAN force constants, by finite differences, in our DFT code, 6 runs (169 atoms): 139 to 196 s each on one H100.", "HSE06 saddle search and single point, in our DFT code, 8 runs (169 atoms): 28 to 86 s each on one H200.", "the molecule H₂ in each method, in our DFT code (2 atoms): 50 s on one H200.", "r²SCAN saddle search and single point, in our DFT code, 4 runs (169 atoms): 368 to 470 s each on 8 vCPUs (Intel Xeon).", "single points in HSE06, DD-PBE0, HISS, with the search for lower states, in our DFT code, 5 runs (169 atoms): 40 to 61 s each on one H100.", "r²SCAN relaxation and single point, in our DFT code (169 atoms): 433 s on 8 vCPUs (Intel Xeon)."]}